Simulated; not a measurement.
{"material": "amorphous Si₆₃Mg₃₇ oxynitride with 30% N", "nominal_atomic_percent": {"Mg": 15.31, "N": 17.59, "O": 41.04, "Si": 26.06}, "how_its_cells_were_made": "The learned potential PET-MAD-S 1.6 cooled 6 melts of about 102 atoms (starting temperature 3400 to 4000 K) at 75 to 88 K/ps, with its pressure corrected to DFT's, to 45% of their starting temperature, and then to 300 K in a few ps. VASP, in r²SCAN+rVV10 without spin, then relaxed each glass's atoms and volume at 0 K. Springs kept the hot anions from pairing. So fast a quench leaves more disorder than a real glass has, and the composition may really crystallise or unmix.", "cell": "Number 3 of 6. One cell's values scatter about the glass's.", "atoms_in_the_cell": {"Mg": 16, "N": 18, "O": 43, "Si": 27}, "structure": {"method": "A learned potential's quench, last relaxed in r²SCAN+rVV10 by our DFT code.", "cubic_cell_side_angstrom": 10.631, "positions_angstrom": {"Mg": [[9.37, 5.81, 6.58], [1.96, 1.86, 0.2], [3.1, 0.61, 8.83], [4.11, 0.07, 4.62], [2.01, 6.7, 5.6], [1.22, 0.23, 3.02], [8.2, 8.73, 8.46], [9.61, 9.47, 0.55], [5.46, 2.68, 2.77], [1.54, 7.91, 2.28], [3.8, 4.01, 0.52], [1.79, 9.26, 10.43], [1.08, 5.72, 10.53], [6.23, 0.68, 7.67], [8.4, 10.05, 3.18], [7.62, 7.24, 3.93]], "N": [[0.59, 8.43, 6.61], [1.58, 4.39, 3.45], [1.51, 7.55, 9.26], [3.41, 5.92, 10.28], [6.93, 6.34, 9.15], [6.02, 3.39, 8.91], [9.52, 7.06, 8.22], [6.01, 5.15, 6.78], [3.3, 8.46, 0.99], [4.44, 7.36, 8.01], [8.5, 7.35, 0.14], [10.1, 9.66, 9.08], [9.59, 4.81, 10.1], [2.77, 9.67, 7.74], [10.0, 3.3, 1.96], [6.62, 9.04, 9.78], [8.58, 4.24, 7.67], [5.26, 9.8, 6.43]], "O": [[7.83, 3.19, 0.44], [7.75, 2.68, 3.45], [9.55, 2.03, 9.09], [9.82, 0.85, 3.1], [7.89, 9.98, 6.9], [0.22, 6.66, 1.4], [8.49, 5.46, 1.93], [6.87, 7.7, 6.88], [3.06, 0.19, 0.15], [7.08, 9.07, 4.45], [3.44, 2.65, 9.79], [1.75, 3.33, 5.99], [3.17, 8.29, 5.73], [6.81, 2.45, 6.56], [5.88, 3.66, 4.59], [3.23, 6.35, 2.37], [4.51, 1.43, 7.83], [8.87, 8.05, 2.64], [10.12, 3.07, 4.6], [0.69, 9.55, 1.46], [0.43, 5.39, 5.69], [4.04, 3.95, 2.49], [8.0, 10.34, 1.21], [5.64, 7.0, 0.94], [3.33, 10.44, 2.84], [0.92, 7.79, 4.14], [0.73, 3.93, 8.34], [8.11, 1.05, 5.1], [6.73, 1.02, 9.86], [10.16, 0.73, 6.96], [3.56, 3.85, 7.61], [3.75, 5.31, 4.84], [1.65, 1.93, 2.14], [2.27, 5.84, 7.48], [5.65, 1.27, 4.23], [5.43, 10.36, 1.27], [1.24, 1.08, 9.14], [9.67, 9.68, 4.9], [5.4, 2.71, 0.85], [1.97, 10.58, 5.1], [1.67, 3.98, 0.69], [6.07, 6.3, 4.27], [9.09, 7.15, 5.23]], "Si": [[10.42, 0.68, 8.61], [0.21, 8.15, 8.31], [6.68, 9.07, 5.98], [9.27, 6.88, 1.6], [3.19, 4.99, 3.31], [3.83, 10.02, 1.37], [8.69, 6.21, 9.42], [3.96, 6.95, 0.93], [5.46, 5.13, 5.12], [6.69, 10.31, 0.26], [6.52, 2.61, 10.36], [6.84, 2.2, 4.85], [2.97, 6.72, 8.81], [5.97, 6.58, 7.74], [8.97, 4.18, 0.99], [4.41, 2.86, 8.53], [6.74, 7.49, 10.45], [4.07, 8.79, 7.1], [10.33, 8.16, 5.13], [9.07, 0.12, 5.97], [2.01, 4.2, 7.34], [9.37, 2.38, 3.28], [1.08, 3.43, 2.09], [9.76, 3.64, 8.74], [6.94, 3.84, 7.49], [0.75, 4.03, 4.9], [1.96, 9.46, 6.26]]}}, "density": {"method": "The volume that VASP's r²SCAN+rVV10 gave after the learned potential's quench.", "known_error": "It was 4% from the measured density (root mean square) in 45 oxide glasses and dense films.", "g_per_cm3": 2.88}, "thermal_conductivity": {"method": "Calculated by the harmonic theory of Allen and Feldman, in r²SCAN+rVV10 without spin, by our plane-wave PAW DFT code. That relaxed the cell's atoms again at its volume, to 0.003 eV/Å, and found its force constants by perturbation theory, at 500 eV and Γ. They were interpolated to 4×4×4 wavevectors, with the long-ranged forces of the Born charges. A mode's diffusivity sums its couplings to the others by the heat flux, and we gave that sum's delta function a Gaussian's standard deviation of 1.5 meV, which is four spacings of the lower half of the modes. The modes have Bose–Einstein statistics, and the structure is frozen at every temperature. Anharmonicity, the long free paths of sound waves, any electrons' heat and a film's interfaces are left out.", "known_error": "It usually reads low, and it failed its check on films. For about 55 bulk oxide glasses at room temperature, it gave a median 0.8 of the measured value, and 0.65 to 1.1 for eight in ten. About a quarter of those were measured as diffusivities, which we multiplied by our own heat capacities. For 19 oxide and nitride films the median was 0.8 too, but that range was 0.5 to 1.6, and it predicted the changes between one laboratory's films no better than assuming none. In–Zn and In–Ga–Zn oxides read 0.45 to 0.75, and no oxide of Hf or Zr could be checked. Other temperatures are nearly unchecked, and the cold values can be much lower still, as Si₃N₄'s was at 100 K.", "at_300_k_w_per_m_k": 1.19, "along_x_y_and_z_at_300_k_w_per_m_k": [1.31, 1.15, 1.1], "by_temperature_w_per_m_k": {"100 K": 0.499, "150 K": 0.761, "200 K": 0.95, "250 K": 1.09, "300 K": 1.19, "400 K": 1.32, "500 K": 1.4, "600 K": 1.45}}, "dielectric_response": {"method": "Perturbation theory in r²SCAN+rVV10 by our DFT code, on a shifted 2×2×2 mesh, with the ions' part from the harmonic modes at Γ. One soft mode can dominate that part in a cell.", "known_error": "These weren't themselves checked against measurements. In 356 oxide cells both constants were a median 2% above those of a method in VASP, whose static constant erred by about 25% against measured oxides. That one was 1.6 to 1.8 times too high for five of nine films with much La or Zr, and only 0.4 to 0.6 of the four highest measured constants, those of Nb₂O₅, SrTa₂O₆, LaLuO₃ and a bismuth borate.", "electronic_dielectric_constant": 2.97, "static_dielectric_constant": 7.57, "mean_born_charges_e": {"Mg": 2.06, "N": -2.18, "O": -1.83, "Si": 3.14}}, "run_times": ["r²SCAN+rVV10 relaxation, perturbation theory with a field and Allen–Feldman sums in our DFT code (104 atoms): 491 s on 16 vCPUs (AMD EPYC)."]}